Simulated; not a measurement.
{"formula": "Ni2MnTi3(PO4)6", "space_group": "R3", "property": "band gap and magnetic moments under pressure", "method": {"name": "r²SCAN+U (U = 2.4 eV on Ni, 1.7 eV on Mn and 1.4 eV on Ti), from cells of slightly less and more volume with the shape and atoms relaxed, at 0 K", "program": "dft", "known_error": "In our tests of r²SCAN on nine mostly stiff crystals without moments, the gap's dE/d ln V was on average 1.0 eV from the measured one and its dE/dP 7 meV per GPa, though a soft crystal's error per GPa can be many times that, and those tests say nothing of a magnet's slopes."}, "notes": ["The remaining notes are on the crystal's structure and ground state.", "In our tests on oxides, the gap in r²SCAN with a U missed measured ones by 0.5 eV on average, and was about as often too wide as too narrow.", "r²SCAN+U can choose the wrong magnetic order, or give one to a crystal that really has none."], "caution": "Some of these results are doubtful; see the notes after them.", "structure": {"cell": {"a": 8.594, "c": 20.383}, "sites": [["Ni", "3a", 0, 0, 0.0004], ["Ni", "3a", 0, 0, 0.4994], ["Mn", "3a", 0, 0, 0.1422], ["Ti", "3a", 0, 0, 0.3519], ["Ti", "3a", 0, 0, 0.6438], ["Ti", "3a", 0, 0, 0.8553], ["P", "9b", 0.0334, 0.365, 0.9129], ["P", "9b", 0.0413, 0.672, 0.4145], ["O", "9b", 0.0047, 0.1909, 0.306], ["O", "9b", 0.0011, 0.8092, 0.8098], ["O", "9b", 0.0171, 0.1787, 0.9246], ["O", "9b", 0.0173, 0.8381, 0.4234], ["O", "9b", 0.1193, 0.4499, 0.8498], ["O", "9b", 0.1622, 0.6932, 0.7336], ["O", "9b", 0.1679, 0.7038, 0.3566], ["O", "9b", 0.1618, 0.4946, 0.244]], "relaxed_in": "r²SCAN+U (U = 2.4 eV on Ni, 1.7 eV on Mn and 1.4 eV on Ti)", "starting_structure": "a calculated one from the Materials Project"}, "values": {"gap_slope_with_pressure_meV_per_GPa": null, "gap_slope_with_log_volume_eV": null, "least_direct_gap_slope_with_log_volume_eV": null, "log_moment_slope_with_log_volume": 0.0, "hydrostatic_bulk_modulus_GPa": 132}, "ground_state": {"method": "r²SCAN+U", "program": "dft", "energy_above_hull_meV_per_atom": 36, "band_gap_eV": 1.17, "magnetic_order": "antiferromagnetic"}, "notes_on_the_results": {"notes": ["With 2% less and more volume (steps of 0.02 in ln V), and the shape and atoms relaxed, in the same magnetic order, the pressure changes by +2.72 and −2.56 GPa, which is a bulk modulus of 132 GPa. Each 1% of volume changes a by 0.27% and c by 0.47%.", "The r²SCAN+U gap changes by −11 meV when squeezed and by +34 meV when stretched. Those make no single slope. The squeezed side alone gives a dE/d ln V of 0.56 eV and the stretched side 1.72, and neither counts as a result.", "The least direct gap changes by −11 meV when squeezed and by +34 meV when stretched. Those make no single slope. The squeezed side alone gives a dE/d ln V of 0.53 eV and the stretched side 1.69, and neither counts as a result.", "The integral of the spin density's size, which is 0.25 μB per atom, changes by +0.01% when squeezed and by 0.00% when stretched, so d ln m/d ln V is 0.00."]}, "run_times": {"this_property": ["r²SCAN+U relaxation in a fixed cell, 5 runs (72 atoms, 49 k-points, spin-polarised): from 2.6 min (4 steps) to 5.6 min (7 steps) on 16 vCPUs (Intel Xeon), summing to 21 min.", "r²SCAN+U single point with band energies, 3 runs (72 atoms, 49 k-points, bands at 30 k-points, spin-polarised): 3.0 to 3.8 min each on 16 vCPUs (Intel Xeon), summing to 10 min.", "Together these used 8.4 vCPU-hours."]}}